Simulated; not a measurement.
{"formula": "Zr4InGa", "space_group": "P4/mcc", "property": "relaxed structure and formation energy", "method": {"name": "r²SCAN", "program": "dft", "known_error": "On alloys and other crystals with few anions or none in our tests, it missed measured formation enthalpies by 0.05 eV per atom and volumes by 1.5% on average. Its competing phases and elements may have used any of our builds. Put on one zero, their energies agreed within 0.13 meV per atom in nine of ten, but about one magnetic run in fifty ended in another state."}, "notes": ["A learned potential took the relaxation's first steps, and DFT finished it. No distortion of lower symmetry was looked for, except any that an order of spins or orbitals brings, so the crystal may be unstable against one.", "The hull is built from a list of measured and predicted phases of these elements, in the same method. Most of those were relaxed by a learned potential and then loosely by DFT, which in a few left the potential's cell as it was.", "In our tests the cohesive energies of 22 transition metals missed by 0.4 eV per atom on average, and a compound carries its elements' errors in proportion.", "The states at the Fermi level are averaged over about 0.1 eV.", "The formation energy is relative to ω-Zr (lower in r²SCAN than its usual form), tetragonal In and α-Ga.", "Our list of phases has no other structure of this formula, so none was compared."], "values": {"formation_energy_eV_per_atom": -0.382, "energy_above_hull_meV_per_atom": 63, "cohesive_energy_eV_per_atom": 5.05, "band_gap_eV": 0.0, "states_at_fermi_level_per_eV_per_atom": 0.92, "unenhanced_sommerfeld_coefficient_mJ_per_K2_per_mol_of_atoms": 2.16, "density_g_per_cm3": 7.01, "volume_Å3_per_atom": 21.68, "magnetic_order": "none", "dimensions_of_bonding": 3, "is_polar": false, "nearest_neighbours_Å": {"Ga–Ga": 2.78, "In–In": 2.78, "Zr–Ga": 2.88}, "neighbours": {"Zr": "2 Ga at 2.88 Å, 11 Zr (1 at 2.93 and 10 at 3.38 to 3.79 Å) and 2 In at 3.02 Å", "In": "2 In at 2.78 Å and 8 Zr at 3.02 Å", "Ga": "2 Ga at 2.78 Å and 8 Zr at 2.88 Å"}, "lowest_mixture_of_other_formulas": [{"formula": "Zr3Ga2", "space_group": "P4/mbm", "share_of_atoms": 0.417, "formation_energy_eV_per_atom": -0.619, "structure_is_from": "the Materials Project"}, {"formula": "Zr3In", "space_group": "Pm-3m", "share_of_atoms": 0.417, "formation_energy_eV_per_atom": -0.298, "structure_is_from": "the Materials Project"}, {"formula": "Zr5In3", "space_group": "I4/mcm", "share_of_atoms": 0.167, "formation_energy_eV_per_atom": -0.375, "structure_is_by_analogy": true}], "energy_above_that_mixture_meV_per_atom": 63}, "structure": {"cell": {"a": 6.837, "c": 5.566}, "sites": [["Zr", "8m", 0.1602, 0.358, 0], ["In", "2a", 0, 0, 0.25], ["Ga", "2c", 0.5, 0.5, 0.25]], "relaxed_in": "r²SCAN", "before_relaxation": {"source": "a calculated one from the Alexandria database", "space_group": "P4/mcc", "cell": {"a": 6.84, "c": 5.604}, "sites": [["Zr", "8m", 0.1608, 0.3586, 0], ["In", "2a", 0, 0, 0.25], ["Ga", "2c", 0.5, 0.5, 0.25]]}}, "notes_on_the_results": {"notes": ["No lower state came from starting with parallel or opposed spins."]}, "run_times": {"relaxation_and_ground_state": ["The learned potential PET-MAD, first guess at the structure, which DFT may not use (12 atoms): 10 s on 4 vCPUs (AMD EPYC).", "r²SCAN single point, 7 runs (12 atoms): from 7 s (175 k-points, light settings) to 18 s (350 k-points) on 4 vCPUs (AMD EPYC), summing to 1.7 min.", "r²SCAN single point, 12 runs (spin-polarised, light settings): from 6 s to 21 s (both of those: 12 atoms, 175 k-points) on 16 vCPUs, summing to 2.1 min.", "r²SCAN relaxation, 2 runs (12 atoms): 8 s (144 k-points, 6 steps) and 11 s (350 k-points, 3 steps) on 16 vCPUs.", "r²SCAN single point with band energies (12 atoms, 160 k-points, bands at 90 k-points): 7 s on 16 vCPUs (AMD EPYC).", "Together these used 47 vCPU-minutes."]}}